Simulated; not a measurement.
{"what": "Modifying a surface, as before an etch: added HCl, on a rearranged form of bare monoclinic ZrO₂(001)", "coverage": "9 HCl molecules in the cell, which is 8.4 per nm², or 9/4 for each (1×1) cell of the unreconstructed face", "series": "The coverage changes, through 1, 3, 6, 9 and 12 in the cell.", "method": "Plane-wave PAW DFT in our DFT code, with a smooth cutoff centred on 570 eV, a Γ-centred 2×2 mesh, a dipole correction, and Gaussian smearing of 0.02 eV, extrapolated to zero. Slabs and gases were relaxed in r²SCAN+rVV10. RPBE, rev-vdW-DF2 and HSE06 are single points on the r²SCAN+rVV10 structures and lattice, and of those only rev-vdW-DF2 has dispersion. The cell keeps the untreated lattice, so a modified layer can be strained. Energies have no zero-point, thermal or spin–orbit terms, and none is a barrier. Each slab's energy had a search for lower electronic states, spin-polarised ones included (a lighter one in HSE06). Each gas is the lowest of a few shapes, in each functional's own lowest spin, which needn't be the measured ground state.", "starting_surface": "Zr₃₂O₆₄, over 107.3 Å². The slab was cut from the bulk crystal, with 4 trilayers, of which the lowest is held. Its back is bare and relaxed. All that, and any count in its name, describes the surface as it was first made. A further search with nothing added, on learned potentials and then in DFT, found a rearranged form, which is the start here. Its energy against the first, in eV a cell, is -0.31 in r²SCAN+rVV10, -0.10 in RPBE and -0.19 in rev-vdW-DF2. Back bonds broken: 2 Zr–O. New ones: 2 Zr–O. A real surface needn't have this form.", "search": "Basin hopping with short anneals, on the learned potentials PET-MAD-XS and PET-MAD-S (1.6), which have no spin, tried 11,390 structures, with the added atoms on the surface, in its bonds and beneath it. From the lowest, 200 more were tried on another learned potential. The lowest from a search that began on the surface as it was first made was a start and a candidate too. The lowest structures on like materials, at a neighbouring coverage (after a further search) and with other added elements were also tried here, first on a learned potential. The structure shown was missed by this coverage's own search, and found by a further search from a neighbouring coverage's lowest. The surface's own atoms could move, but none was added or lost. A structure didn't count if a molecule had come off (but for a hydride that hydrogen bonds hold), if two like added atoms had bonded, if one lay among the held atoms, or if it stood over 6 Å above the starting top. DFT calculated 23 of them and relaxed 14, with PET-MAD-S choosing the optimiser's steps. The lowest in this cell needn't be the real surface's form, nor one that it can reach.", "known_errors": "This surface's values haven't been checked against measurements. On elemental metals, r²SCAN+rVV10 overbound 14 measured adatoms by a mean 12% of their bonds (0.41 eV), and RPBE erred by 5%. Against nine measured enthalpies of reactions among main-group gases, the bare electronic energies were off by a mean 2% (0.16 eV) in r²SCAN+rVV10, 8% in RPBE, 5% in rev-vdW-DF2 and 2% in HSE06. Against four of tungsten's fluorides, which also lack spin–orbit coupling, r²SCAN+rVV10 overbound by a mean 7% (0.9 eV). Removal energies haven't been checked against measurements, and aren't etch rates. They can jump by several eV between coverages, with how well the hole heals. Of about 1,600 whose remaining atoms another calculation also reached, a fifth were over 10% lower with the rest in its lowest known form. RPBE's removal energies can be far below the others'. In one test each on Si, TiN and HfO₂, relaxing the slabs in RPBE at its own volume raised them by 1, 5 and 19% (up to 0.65 eV), which closed under a fifth of that difference. A second search, twice as hard and from another seed, ended over 0.05 eV a cell above or below the first in 3 of 78 plain overlayers, and in 33 of 76 rebuilt layers. Those 33 differed by a median 3% of the mean reaction energy (0.04 eV), and four by over 10%. On the same structures and one k-point, VASP differed from our DFT code by a mean 0.7% in both 173 reaction energies (0.01 eV) and 100 removal energies (0.03 eV). Lower structures can still have been missed. A rebuilt layer's shift of levels depends on the structure that its search ended in, which all the methods share. In 76 such layers a second search moved it by a mean 22% (0.24 eV) in r²SCAN+rVV10, and by up to 2 eV, with a change of sign. It moved 78 plain overlayers' shifts by a mean 4%, and seven of those by 0.05 to 0.5 eV.", "lowest_structure_in_r²SCAN+rVV10": "Back bonds broken in the cell: 4. Added atoms that lie beneath a neighbour, other than H on N, O or a halogen: 1. Atoms other than H, N, O, S and halogens that lie over 1.2 Å from the starting places that they best match: 1 Zr (up to 3.9 Å; 1 lifted by over 1.5 Å, and at most 2.8). Still whole: 0 of the 9 HCl. New bonds among the surface's own atoms: 2 Zr–O.", "reaction_energies_eV (negative is downhill)": [{"reaction": "HCl(g) → HCl(surface, split or whole)", "mean_from_the_starting_surface": {"r²SCAN+rVV10": -1.48, "RPBE": -0.65, "rev-vdW-DF2": -1.27, "HSE06": -1.16}, "methods_on_its_sign": "they agree", "mean_from_6_to_9_in_the_cell": {"r²SCAN+rVV10": -0.92, "RPBE": -0.45, "rev-vdW-DF2": -0.83, "HSE06": -0.72}}], "taking_off_an_atom": {"about": "The energy to take one atom of the surface into the gas, alone or with ligands from within 5 Å. PET-MAD-S ranked up to 12 unlike atoms that have enough within that reach, mostly with only their own and the nearest others, and DFT relaxed what the easiest of those left behind. That had no further search, so each value is an upper bound on its reaction's energy in this cell. A lone atom was taken from a modified site. Bonds and moves are net changes, since a like atom can drop into the hole. Only these products were tried.", "from_this_surface": [{"leaves_as": "ZrCl₄(g)", "its_unpaired_electrons_in_r²SCAN+rVV10": 0, "energy_eV": {"r²SCAN+rVV10": 2.16, "RPBE": -0.59, "rev-vdW-DF2": 1.72, "HSE06": 0.94}, "methods_on_the_sign": "they disagree, though the two with dispersion agree", "bonds_cut": {"Zr–O": 2, "Zr–Cl": 3}, "net_bonds_gained_by_the_rest": {"Zr–O": -1}, "its_ligands": "It had 4 of its 4 ligands, but by the net change it left 1 of those behind, and took 1 from other atoms.", "atoms_tried": 5, "largest_move_of_the_rest_Å": 1.46}, {"leaves_as": "H₂O(g)", "its_unpaired_electrons_in_r²SCAN+rVV10": 0, "energy_eV": {"r²SCAN+rVV10": 1.46, "RPBE": 0.83, "rev-vdW-DF2": 1.28, "HSE06": 1.25}, "methods_on_the_sign": "they agree", "bonds_cut": {"Zr–O": 2, "O–H": 1}, "net_bonds_gained_by_the_rest": {"Zr–Cl": 1, "Zr–O": 1}, "its_ligands": "It had 1 of its 2 ligands, and took 1 from other atoms.", "atoms_tried": 11, "largest_move_of_the_rest_Å": 2.86}]}, "the_modified_layer": {"about": "All in r²SCAN+rVV10, as means over each group. For the surface's own atoms, two numbers are the values before and after the modification. Bonds are judged by distance. A back bond joins two of the starting surface's atoms, other than H and terminal groups, and counts as broken once it's 25% longer or another atom has gone into it. ICOHP (more negative for a stronger covalent bond, and not a bond energy) and the bond order ICOBI come from our DFT code's own, still provisional projection, and compare only between bonds of the same elements. Bader's charges are left out where their basins are in doubt. Löwdin's depend on the projection, and show only trends.", "added_atoms": [{"atoms": "6 Cl, bonded to 1 Zr", "height_over_those_Å": 1.5, "Bader_charge_e": -0.65, "Löwdin_charge_e": -0.35, "Cl–Zr": {"length_Å": 2.465, "range_Å": [2.35, 2.66], "ICOHP_eV": -4.36, "ICOBI": 0.78}}, {"atoms": "2 Cl, bonded to 2 Zr", "height_over_those_Å": 1.93, "Bader_charge_e": -0.68, "Löwdin_charge_e": -0.34, "Cl–Zr": {"length_Å": 2.658, "range_Å": [2.62, 2.75], "ICOHP_eV": -2.71, "ICOBI": 0.43}}, {"atoms": "1 Cl, bonded to 2 Zr, with at least one of those over 0.6 Å above it", "height_over_those_Å": -0.07, "Bader_charge_e": -0.7, "Löwdin_charge_e": -0.36, "Cl–Zr": {"length_Å": 2.638, "range_Å": [2.57, 2.7], "ICOHP_eV": -2.79, "ICOBI": 0.42}}, {"atoms": "9 H, bonded to 1 O", "height_over_those_Å": 0.77, "Bader_charge_e": 0.63, "Löwdin_charge_e": 0.39, "H–O": {"length_Å": 0.976, "ICOHP_eV": -9.1, "ICOBI": 0.73}}], "lowest_and_highest_added_atom_over_the_starting_top_Å": [-1.59, 3.38], "mean_distance_to_the_nearest_like_added_atom_Å": {"H": 2.62, "Cl": 3.32}, "the_surface's_atoms": [{"atoms": "9 O, bonded to 1 H of the added atoms", "rise_Å": 0.03, "Bader_charge_e": [-1.27, -1.3], "change_of_Löwdin_charge_e": 0.0, "back_bonds_an_atom": {"before": 2.3, "kept": 2.0, "broken": 0.3, "new": {"Zr": 0.1}}, "kept_back_bonds": {"to": "Zr", "length_Å": [2.032, 2.137], "ICOHP_eV": [-5.83, -4.14], "ICOBI": [0.824, 0.523]}}, {"atoms": "2 Zr, bonded to 1 Cl of the added atoms", "rise_Å": -0.09, "Bader_charge_e": [2.62, 2.68], "change_of_Löwdin_charge_e": 0.01, "back_bonds_an_atom": {"before": 6.0, "kept": 6.0}, "kept_back_bonds": {"to": "O", "length_Å": [2.133, 2.139], "ICOHP_eV": [-4.56, -4.13], "ICOBI": [0.611, 0.523]}}, {"atoms": "3 Zr, bonded to 2 Cl of the added atoms", "rise_Å": 0.1, "Bader_charge_e": [2.6, 2.65], "change_of_Löwdin_charge_e": -0.02, "back_bonds_an_atom": {"before": 5.3, "kept": 5.0, "broken": 0.3}, "kept_back_bonds": {"to": "O", "length_Å": [2.102, 2.134], "ICOHP_eV": [-4.93, -4.27], "ICOBI": [0.671, 0.557]}}, {"atoms": "1 lifted Zr, bonded to 4 Cl of the added atoms", "rise_Å": 2.83, "Bader_charge_e": [2.61, 2.51], "change_of_Löwdin_charge_e": -0.29, "back_bonds_an_atom": {"before": 5.0, "kept": 2.0, "broken": 3.0}, "kept_back_bonds": {"to": "O", "length_Å": [1.976, 2.175], "ICOHP_eV": [-6.47, -3.63], "ICOBI": [0.945, 0.467]}}], "broken_back_bonds_in_the_cell": 4}, "levels_eV": {"about": "The edges are the highest filled and lowest empty levels on the mesh, from the vacuum over the top face. The whole slab's are often states of its untreated back, so the upper half's take only levels with a third or more of their weight above about the starting slab's middle, and can jump by 1 eV or more as a level crosses that share. They are a thin slab's, which may be surface states, and aren't the bulk's ionisation energy or electron affinity.", "edges": {"r²SCAN+rVV10": {"before": {"whole_slab": [-7.68, -3.7], "upper_half": [-8.02, -3.51]}, "after": {"whole_slab": [-8.23, -4.68], "upper_half": [-8.23, -4.47]}}, "HSE06": {"before": {"whole_slab": [-8.43, -3.37], "upper_half": [-8.76, -3.16]}, "after": {"whole_slab": [-8.85, -4.36], "upper_half": [-8.85, -4.12]}}}, "rise_of_the_vacuum_level_over_the_held_atoms'_potential": {"r²SCAN+rVV10": 0.98, "RPBE": 1.02, "rev-vdW-DF2": 0.87, "HSE06": 1.0}}, "other_structures": {"others_that_r²SCAN+rVV10_relaxed_to_within_0.01_to_0.2_eV_a_cell": 0, "some_with_other_sites_or_bonds (which needn't be the next lowest)": [{"r²SCAN+rVV10_energy_above_this_one_eV_a_cell": 0.21, "added_atoms": "8 H bonded to 1 O; 4 Cl bonded to 1 Zr; 4 Cl bonded to 2 Zr; 1 Cl bonded to 1 H; 1 H bonded to 1 Cl. Broken bonds of the surface's own: 2. New ones: 2."}, {"r²SCAN+rVV10_energy_above_this_one_eV_a_cell": 1.88, "added_atoms": "7 H bonded to 1 O; 4 Cl bonded to 2 Zr; 3 Cl bonded to 1 Zr; 2 Cl bonded to 1 H; 2 H bonded to 1 Cl. Broken bonds of the surface's own: 0."}]}, "structure": {"about": "Relaxed in r²SCAN+rVV10, in Cartesian Å, and without its 52 deepest atoms.", "cell": [[10.255, 0.0, 0.0], [0.0, 10.464, 0.0], [0.0, 0.0, 29.0]], "added": ["Cl 6.51 1.48 15.45", "Cl 4.20 9.16 15.14", "Cl 7.74 8.63 14.55", "Cl 10.19 6.12 13.55", "H 4.23 1.79 13.34", "Cl 5.02 6.35 13.30", "H 3.21 8.64 13.06", "H 7.92 7.17 12.99", "Cl 2.93 3.63 12.93", "Cl 8.00 3.84 12.86", "H 1.77 6.24 12.73", "H 1.93 0.73 12.67", "H 0.64 4.34 12.50", "H 5.86 4.32 12.43", "Cl 7.80 0.82 12.28", "Cl 0.06 9.36 12.06", "H 10.08 0.88 10.89", "H 8.93 9.53 10.49"], "others": ["Zr 6.00 10.20 13.98", "O 4.64 0.99 12.98", "O 3.01 8.94 12.16", "O 7.85 6.95 12.04", "O 2.31 6.38 11.91", "O 5.65 9.39 11.91", "O 2.25 1.01 11.81", "O 0.45 4.14 11.56", "O 5.55 4.08 11.53", "Zr 3.99 5.48 11.20", "Zr 9.12 5.52 11.19", "Zr 4.04 0.10 11.14", "Zr 6.66 8.09 10.80", "Zr 1.74 8.05 10.74", "Zr 1.77 2.76 10.74", "Zr 6.94 2.68 10.73", "O 0.05 1.65 10.34", "O 5.28 1.51 10.31", "O 0.11 6.79 10.31", "O 5.21 6.82 10.28", "O 3.26 3.98 9.87", "O 8.39 3.99 9.87", "O 8.31 9.14 9.83", "O 3.24 9.21 9.70", "O 7.95 6.52 9.47", "O 2.85 6.56 9.42", "O 2.87 1.33 9.42", "O 7.87 1.43 9.28", "O 5.93 8.95 9.01", "O 0.82 8.90 9.00", "O 6.00 3.63 9.00", "O 0.89 3.60 8.98", "Zr 9.50 7.60 8.50", "Zr 4.42 2.40 8.50", "Zr 9.50 2.39 8.48", "Zr 4.37 7.64 8.44", "Zr 7.24 5.00 8.17", "Zr 2.11 5.00 8.16", "Zr 7.23 10.29 8.13", "Zr 2.11 10.25 8.11", "O 0.51 6.25 7.67", "O 5.65 6.27 7.67", "O 0.50 1.01 7.66", "O 5.62 1.04 7.62"]}, "run_times": ["r²SCAN+rVV10 relaxation of the starting surface in our DFT code, with other functionals' single points, 2 runs (96 atoms): 742 to 1,550 s each on 16 vCPUs (Intel Xeon).", "r²SCAN+rVV10 relaxations of a gas in our DFT code, with other functionals' single points, 3 runs (2 to 5 atoms): 182 to 800 s each on 8 vCPUs (AMD EPYC).", "relaxations with the treatment undone, on the learned potential PET-MAD-S (1.6): 27 s on 16 vCPUs (AMD EPYC 9755).", "HSE06 single points in our DFT code, from r²SCAN+rVV10's states (96 atoms): 938 s on 32 vCPUs (Intel Xeon).", "basin hopping on the learned potentials PET-MAD-XS and PET-MAD-S (1.6), 5 runs (114 atoms): 2,695 to 3,976 s each on 16 vCPUs (AMD EPYC, Intel Xeon).", "random changes to structures, with no calculation: 7 s on 4 vCPUs (Intel Xeon).", "relaxations with a learned potential, and not DFT, 7 runs (114 atoms): 2 to 44 s each on one shared H100.", "r²SCAN+rVV10 relaxations of a coverage's candidates in our DFT code, with other functionals' single points, 2 runs (114 atoms): 911 to 2,270 s each on 16 vCPUs (AMD EPYC, Intel Xeon 6975P-C).", "r²SCAN+rVV10 relaxations of the surfaces that products leave behind, in our DFT code, with other functionals' single points (111 atoms): 2,183 s on 16 vCPUs (Intel Xeon 6975P-C).", "HSE06 single points in our DFT code, from r²SCAN+rVV10's states (114 atoms): 109 s on one H100."]}